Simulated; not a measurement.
{"film": "amorphous Hf₂Si₂O₅N₂", "guest": "Mg", "charge": "+2", "method": "Plane-wave PAW DFT in our DFT code, at Γ, in fixed periodic cells with one added atom of the guest. Many starts were proposed by a learned potential, and r²SCAN found every structure here, with a cutoff of 330 eV, coarse grids and a held total spin. Energies are single points at those structures, with a free spin and the program's search for lower electronic states, in r²SCAN, r²SCAN+rVV10 and PBEsol at 570 eV, and in HSE06 and DD-PBE0 at 510 eV. (The cutoffs are smooth, and the program's warnings quote their upper ends, 10% higher.) Another method may prefer another site, spin or path than r²SCAN's. DD-PBE0 is PBE0 with 1/ε∞ of exact exchange, here 0.27. A full shell with a wide gap was tested for a magnetic state only in r²SCAN. There is no spin–orbit coupling, and no thermal or zero-point term. A cell's highest filled and lowest empty Kohn–Sham levels are given where they lie at the guest, shifted for its images, which can put them outside the gap.", "cells": "The film is modelled by 6 periodic cells, with no surface, which were chosen from 12 for a low energy, a wide gap and few dangling bonds. First the learned potential PET-MAD-S 1.6 quenched them from the melt at a median rate of about 70 K/ps, with springs to keep hot anions from pairing. r²SCAN, in an earlier build of our DFT code, then aged each by keeping whichever of over 100 local disturbances lowered it, and r²SCAN+rVV10 relaxed it to zero stress. This record uses 2 of them.", "check_against_measurements": "This film and charge haven't been checked. In the method's main check, which it missed, singly charged ions' barriers in SiO₂ and As₂Se₃ were about a quarter too low. Six looser comparisons were from 56% too low to 31% too high, and four disputed or doubtful measurements were missed by factors of 2 to 9.", "known_errors": "Cells' barriers scatter by a median 21% of their mean. A missed chain leaves a barrier too high, and a missed site too low. Searched twice as hard from another seed, 11 barriers under 2.8 eV moved by a mean of 7% (37% at worst). Higher ones are usually too high: 11 moved by a mean of 12% (39% at worst), mostly downwards. The RPA, at r²SCAN's structures, differed from 113 full shells' barriers by a mean of 4%, and VASP's r²SCAN from 14 barriers by 1%. In cells four times as large, 9 barriers at charge +1 moved by a mean of 1.4%, and 3 other saddles weren't found again. Real films have rarer and deeper traps, and other defects, than a few small cells do.", "film_alone": {"atoms_in_a_cell": {"Hf": 20, "N": 20, "O": 50, "Si": 20}, "density_g_per_cm3": 6.31, "r²SCAN_permittivity_at_Γ_as_a_median_of_three_cells": {"static": 11.9, "optical": 3.76}, "gap_at_Γ_eV": {"r²SCAN": 3.48, "r²SCAN+rVV10": 3.44, "PBEsol": 3.03, "HSE06": 4.38, "DD-PBE0": 5.3}}, "definitions": "A cell's barrier is the highest top on the lowest chain of hops found that takes the guest from its lowest site to a site at least 10 Å away, and counts from the lowest site. The search, in r²SCAN, pulled the guest from the low sites in many directions, ran elastic bands between some of them, converged the saddles that mattered, and relaxed to both sides of each. The other methods were run only at the first site and r²SCAN's one or two highest tops, so they can miss their own highest. It's that atom's own barrier, with no field and no other defect. The charge is the whole cell's, and the barrier has no correction for its images. The film's strain energy is that of its atoms as they stand, with the guest taken away, over the untouched film. Its lasting change compares the last site with the first, each emptied and relaxed. Two of the film's atoms count as bonded up to 0.33 Å over their covalent radii's sum, unless both are Si, Ge, B or P and they share two or more N, O or C neighbours. A bond is listed as broken or made only if their distance also changes by over 0.5 Å, and a metal's contacts with metals, Si or Ge aren't listed.", "this_charge's_mean_energy_over_the_stablest_at_mid-gap_eV": {"r²SCAN": 0.0, "HSE06": 0.0}, "mean_barrier_eV": {"r²SCAN": 2.53, "r²SCAN+rVV10": 2.55, "PBEsol": 2.45, "HSE06": 2.47, "DD-PBE0": 2.48}, "methods_spread_percent_of_r²SCAN's": 4, "methods_agree_on_the_cells'_order": true, "rates": {"about": "log₁₀ of the rate a second of such a move, from each method's mean barrier, with an assumed prefactor of 10¹³ a second, no field, and the film and the charge unchanged. An error of 0.2 eV is 1.5 powers of ten at 400 °C.", "100 °C": {"r²SCAN": -21.2, "r²SCAN+rVV10": -21.4, "PBEsol": -20.1, "HSE06": -20.4, "DD-PBE0": -20.5, "r²SCAN's_slowest_and_fastest_cells": [-23.3, -19.0]}, "400 °C": {"r²SCAN": -5.9, "r²SCAN+rVV10": -6.1, "PBEsol": -5.3, "HSE06": -5.5, "DD-PBE0": -5.6, "r²SCAN's_slowest_and_fastest_cells": [-7.1, -4.8]}}, "by_cell": {"cell 1": {"search": "12 paths that a learned potential proposed, 247 pulls and 9 bands met 108 sites and 62 converged saddles, in 10,058 force calls, of which the last 3,727 gained little or nothing.", "barrier_eV": {"r²SCAN": 2.69, "r²SCAN+rVV10": 2.73, "PBEsol": 2.62, "HSE06": 2.59, "DD-PBE0": 2.58}, "r²SCAN": {"lowest_site": {"film's_bonds_changed": {"broken": {"Hf–O": 2, "Hf–N": 2}, "made": {"Hf–O": 3, "Hf–N": 1}}, "neighbours_Å": "O 2.00, O 2.06, N 2.08, N 2.23", "guest's_Bader_charge_e": 1.75, "cell's_moment_μB": 0, "film's_strain_energy_eV": 2.69, "atoms_within_3.6_Å_of_the_guest_xyz": "O -1.67 -0.09 1.10; O 1.03 -1.53 0.92; N 0.77 1.93 -0.17; N -1.27 0.06 -1.84; O 1.44 0.85 2.34; O -0.11 -2.40 -1.59; Si -1.51 -1.63 -2.11; Si -0.12 3.02 0.75; O 2.08 -1.11 -2.09; Hf 2.64 1.56 0.79; O -1.19 2.33 1.84; Hf -3.18 0.14 -0.43; Si -2.20 1.03 2.16; Hf 0.78 -3.21 0.06; Si -0.79 1.35 -2.92; O 3.02 1.06 -1.15; O 0.93 1.13 -3.10; N -2.72 -2.04 -0.98"}, "highest_top": {"distance_from_the_lowest_site_Å": 5.2, "film's_bonds_changed_since_then": {"broken": {"Hf–N": 2, "Hf–O": 7}, "made": {"Hf–N": 2, "Hf–O": 4}}, "neighbours_Å": "O 1.90, O 2.04, N 2.05, O 2.29, O 2.56, O 2.62", "guest's_Bader_charge_e": 1.76, "cell's_moment_μB": 0, "film's_strain_energy_eV": 3.23, "atoms_within_3.6_Å_of_the_guest_xyz": "O -1.16 1.35 0.65; O 1.31 -1.49 0.44; N -0.12 -1.22 -1.65; O 1.69 0.74 1.35; Si 1.53 -1.42 -1.27; O 0.88 2.31 -0.65; O -2.51 -0.43 -0.64; Si -2.37 1.16 -0.54; O 2.42 -0.02 -1.28; Si 1.59 2.25 0.79; Si 2.23 -0.80 1.67; O -1.83 1.78 -1.94; Si -0.98 2.48 1.84; O -0.74 -0.81 3.16; Hf -2.09 -2.26 -1.46"}, "hops": [{"top_eV": 1.34, "neighbours_at_the_top_Å": "O 2.00, O 2.00, N 2.05, N 2.17", "next_site_eV": 0.65, "neighbours_there_Å": "O 1.98, O 2.07, N 2.09, N 2.26", "guest_moves_Å": 0.1, "film's_largest_move_Å": 1.7}, {"top_eV": 2.05, "neighbours_at_the_top_Å": "O 2.02, O 2.04, N 2.05, N 2.08, O 2.46, O 2.63", "next_site_eV": 1.46, "neighbours_there_Å": "O 1.99, O 2.10, O 2.10, N 2.11, N 2.19", "guest_moves_Å": 2.3, "film's_largest_move_Å": 1.6, "lesser_sites_passed": 1}, {"top_eV": 2.01, "neighbours_at_the_top_Å": "O 1.85, O 2.00, O 2.00, O 2.52", "next_site_eV": 0.86, "neighbours_there_Å": "O 2.04, O 2.06, O 2.17, O 2.17, N 2.24, O 2.31", "guest_moves_Å": 3.0, "film's_largest_move_Å": 0.9, "lesser_sites_passed": 2}, {"top_eV": 2.69, "neighbours_at_the_top_Å": "O 1.90, O 2.04, N 2.05, O 2.29, O 2.56, O 2.62", "next_site_eV": 1.11, "neighbours_there_Å": "O 1.98, O 2.07, O 2.08, O 2.17, O 2.19, N 2.50", "guest_moves_Å": 4.1, "film's_largest_move_Å": 0.7}, {"top_eV": 2.52, "neighbours_at_the_top_Å": "O 1.90, O 2.04, O 2.08, N 2.29, N 2.31, O 2.40", "next_site_eV": 0.79, "neighbours_there_Å": "O 2.06, O 2.07, O 2.13, O 2.13, N 2.38, N 2.50", "guest_moves_Å": 4.0, "film's_largest_move_Å": 0.6, "lesser_sites_passed": 1}, {"top_eV": 1.56, "neighbours_at_the_top_Å": "O 1.83, O 1.97, O 1.98, O 2.12", "next_site_eV": 1.34, "neighbours_there_Å": "O 1.87, O 2.04, O 2.06, O 2.09, O 2.10", "guest_moves_Å": 2.0, "film's_largest_move_Å": 0.6}], "film's_bonds_changed_at_the_end": {"broken": {"Hf–O": 6}, "made": {"Hf–N": 2, "Hf–O": 3}}, "lasting_change_in_the_film_eV": -0.34}}, "cell 2": {"search": "6 paths that a learned potential proposed, 333 pulls and 14 bands met 86 sites and 29 converged saddles, in 10,774 force calls, of which the last 3,724 gained little or nothing.", "barrier_eV": {"r²SCAN": 2.37, "r²SCAN+rVV10": 2.36, "PBEsol": 2.29, "HSE06": 2.36, "DD-PBE0": 2.38}, "r²SCAN": {"lowest_site": {"film's_bonds_changed": "none", "neighbours_Å": "O 1.98, O 2.03, O 2.13, O 2.14, N 2.27, O 2.32", "guest's_Bader_charge_e": 1.75, "cell's_moment_μB": 0, "film's_strain_energy_eV": 2.14, "atoms_within_3.6_Å_of_the_guest_xyz": "O -0.81 -1.80 0.08; O -0.12 0.79 -1.86; O -1.89 0.92 0.35; O 1.61 -0.72 1.20; N 1.23 1.83 0.53; O -0.64 -0.20 2.21; O 1.00 -1.48 -2.20; Si -2.20 0.26 1.81; Si 1.17 0.13 -2.61; Hf 1.08 1.07 2.47; Hf -1.76 2.09 -1.31; Si 2.66 1.60 -0.43; Hf 0.61 -2.13 2.41; N 2.60 0.71 -1.92; Hf 0.32 -3.14 -1.06"}, "highest_top": {"distance_from_the_lowest_site_Å": 5.6, "film's_bonds_changed_since_then": {"broken": {"Hf–O": 1, "Hf–N": 1}}, "neighbours_Å": "O 2.02, N 2.15, O 2.53, N 2.68", "guest's_Bader_charge_e": 1.78, "cell's_moment_μB": 0, "film's_strain_energy_eV": 2.26, "atoms_within_3.6_Å_of_the_guest_xyz": "O 1.20 1.59 -0.35; N -0.07 -2.15 0.09; O -0.59 1.59 -1.88; N 2.38 -0.05 1.24; Si 2.61 0.70 -0.27; O 2.36 -0.50 -1.36; Si 0.64 2.62 -1.56; Si -0.32 -2.52 1.88; O -1.55 -1.61 2.33; Si -1.22 -2.87 -0.97; O -2.47 -1.91 -1.21; Hf 1.61 -2.77 -1.37; Si 2.55 -1.75 1.72; N 1.14 -2.10 2.64"}, "hops": [{"top_eV": 1.29, "neighbours_at_the_top_Å": "O 1.91, O 1.94, O 2.09, O 2.12", "next_site_eV": 0.62, "neighbours_there_Å": "O 2.03, O 2.04, N 2.12, O 2.26", "guest_moves_Å": 3.6, "film's_largest_move_Å": 0.5, "lesser_sites_passed": 1}, {"top_eV": 1.96, "neighbours_at_the_top_Å": "O 1.86, O 1.87, O 1.95, N 2.69", "next_site_eV": 1.38, "neighbours_there_Å": "O 1.94, O 1.96, O 2.03, N 2.29", "guest_moves_Å": 2.8, "film's_largest_move_Å": 0.8}, {"top_eV": 2.31, "neighbours_at_the_top_Å": "O 1.99, N 2.11, O 2.51", "next_site_eV": 1.33, "neighbours_there_Å": "O 2.02, N 2.15, N 2.37, N 2.60", "guest_moves_Å": 2.5, "film's_largest_move_Å": 0.8}, {"top_eV": 2.37, "neighbours_at_the_top_Å": "O 2.02, N 2.15, O 2.53, N 2.68", "next_site_eV": 2.05, "neighbours_there_Å": "O 2.01, O 2.03, O 2.04, O 2.11", "guest_moves_Å": 4.0, "film's_largest_move_Å": 0.4, "lesser_sites_passed": 1}, {"top_eV": 2.24, "neighbours_at_the_top_Å": "O 2.02, O 2.05, O 2.05, O 2.39, O 2.46", "next_site_eV": 1.08, "neighbours_there_Å": "O 1.95, O 1.97, O 2.02, O 2.04", "guest_moves_Å": 2.8, "film's_largest_move_Å": 0.4}], "film's_bonds_changed_at_the_end": "none", "lasting_change_in_the_film_eV": 0.0}}}, "run_times": ["further relaxations at one charge, in r²SCAN at the searches' cutoff, in our DFT code, 2 runs (111 atoms): 85 to 152 s each on one H100.", "a stretch of the search for hops, in r²SCAN at the searches' cutoff, in our DFT code, 5 runs (111 atoms): 390 to 836 s each on one H100.", "searches for saddles and their ends with a learned potential, and not DFT, 4 runs (111 atoms): 381 to 514 s each on one shared H100.", "saddles from proposed paths, in r²SCAN at the searches' cutoff, in our DFT code, 2 runs (111 atoms): 71 to 252 s each on one H100.", "single points in r²SCAN, with the search for lower states, in our DFT code, 7 runs (110 to 111 atoms): 368 to 859 s each on 8 vCPUs (AMD EPYC 9755).", "single points in r²SCAN, then r²SCAN+rVV10, then PBEsol, with the search for lower states, in our DFT code, 6 runs (111 atoms): 186 to 283 s each on 8 vCPUs (AMD EPYC 9755).", "single points in HSE06, then DD-PBE0, with the search for lower states, in our DFT code, 6 runs (111 atoms): 17 to 24 s each on one H100.", "relaxations of the film with the guest taken out, in r²SCAN at the searches' cutoff, in our DFT code, 2 runs (110 atoms): 377 to 397 s each on 4 vCPUs (AMD EPYC 9755).", "bands that could complete a lower chain, in r²SCAN at the searches' cutoff, in our DFT code, 2 runs (111 atoms): 29 to 35 s each on one H100."]}